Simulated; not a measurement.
{"formula": "C12H20Cl2N2O2Pd", "space_group": "P2_1", "property": "spin–orbit splittings at the band edges", "method": {"name": "r²SCAN with spin–orbit coupling", "program": "dft", "known_error": "In our tests on 11 semiconductors with no atom heavier than tellurium, r²SCAN's split-off energies were typically 5% under the measured ones (in Carrier and Wei, arXiv:cond-mat/0403409), while its gaps are usually too narrow, and its spin splittings have had only one test against measurement (Sakano et al., arXiv:1205.3005)."}, "notes": ["The bands, and so the gap, were made self-consistent with spin–orbit coupling, with no atom moved.", "Coordinates of k are in the reciprocal axes of the conventional cell.", "The remaining notes are on the crystal's structure and ground state.", "In a crystal of molecules, the gap in r²SCAN+rVV10 was typically 35 to 45% narrower than by G₀W₀ in our tests."], "values": {"r²SCAN_gap_without_the_coupling_eV": 2.53, "r²SCAN_gap_with_the_coupling_eV": 2.49, "valence_top_at": "near k = (0.46, 0, −0.42)", "conduction_bottom_at": "near k = (0.52, 0, −0.33)", "valence_spin_splitting_meV": 10, "valence_spin_splitting_coefficient_α_eV_Å": 0.1, "conduction_spin_splitting_meV": 3, "conduction_spin_splitting_coefficient_α_eV_Å": "under 0.05"}, "structure": {"cell": {"a": 6.201, "b": 12.662, "c": 9.881, "beta": 105.25}, "sites": [["N", "2a", 0.0354, -0.0016, 0.1156], ["N", "2a", 0.2955, 0.0325, 0.3605], ["H", "2a", 0.0112, 0.747, 0.0381], ["H", "2a", 0.0476, 0.2971, 0.2845], ["H", "2a", 0.0391, 0.1746, 0.477], ["H", "2a", 0.1449, 0.9357, 0.8836], ["H", "2a", 0.1591, 0.1774, 0.6615], ["H", "2a", 0.1823, 0.5257, 0.0823], ["H", "2a", 0.207, 0.4144, 0.2985], ["H", "2a", 0.1671, 0.29, 0.5598], ["H", "2a", 0.2161, 0.7441, 0.9439], ["H", "2a", 0.2551, 0.8255, 0.0925], ["H", "2a", 0.2792, 0.3016, 0.2128], ["H", "2a", 0.2488, 0.0112, 0.6741], ["H", "2a", 0.2415, 0.6859, 0.3535], ["H", "2a", 0.3252, 0.32, 0.9948], ["H", "2a", 0.3795, 0.9016, 0.613], ["H", "2a", 0.4516, 0.4465, 0.9845], ["H", "2a", 0.4095, 0.5297, 0.4779], ["H", "2a", 0.4137, 0.7876, 0.3159], ["H", "2a", 0.4151, 0.6628, 0.239], ["H", "2a", 0.4296, 0.211, 0.4471], ["Pd", "2a", 0.3301, 0.0766, 0.1718], ["C", "2a", 0.0301, 0.4598, 0.7811], ["C", "2a", 0.0159, 0.886, 0.9081], ["C", "2a", 0.1131, 0.4582, 1.0157], ["C", "2a", 0.1301, 0.7955, 1.0012], ["C", "2a", 0.1393, 0.3478, 0.2296], ["C", "2a", 0.1153, 0.9811, 0.3581], ["C", "2a", 0.179, 0.2042, 0.5603], ["C", "2a", 0.2961, 0.4021, 0.9623], ["C", "2a", 0.2932, 0.9767, 0.5842], ["C", "2a", 0.4048, 0.1712, 0.54], ["C", "2a", 0.4043, 0.7029, 0.335], ["C", "2a", 0.4161, 0.0527, 0.5075], ["O", "2a", 0.0817, 0.9506, 0.4784], ["O", "2a", 0.2093, 0.4004, 0.8074], ["Cl", "2a", 0.3307, 0.6552, 0.7333], ["Cl", "2a", 0.3363, 0.1207, 0.9471]], "relaxed_in": "r²SCAN+rVV10", "starting_structure": "a measured one from the Crystallography Open Database"}, "ground_state": {"method": "r²SCAN+rVV10", "program": "dft", "energy_above_hull_meV_per_atom": 197, "magnetic_order": "none"}, "notes_on_the_results": {"notes": ["Without the coupling, neither edge is a threefold level that lies clear of the other bands, so no split-off energy is given.", "Spins at the valence edge: the band's two branches lie 10.0 meV apart. The edge lies 0.061 Å⁻¹ from the zone-boundary point k = (0.5, 0, −0.5), where time reversal makes them meet, and 2.8 meV higher than the band there. Near that point they part by 2αk, with a linear coefficient α of 0.10 eV Å roughly along [1 0 0] and next to nothing across it. The spins keep mostly to one axis, along [1 0 0]. Their component along it makes up 100% of their squared length, with each direction of k weighted by its splitting squared. Rashba's pattern makes up 1% of the spins' squared length, with the same weights.", "Spins at the conduction edge: the band's two branches lie 3.3 meV apart. The edge lies 0.118 Å⁻¹ from the zone-boundary point k = (0.5, 0, −0.5), where time reversal makes them meet, and 1.6 meV lower than the band there. Near that point they have no splitting that is linear in k, or one with a coefficient under 0.05 eV Å. The fit gives about 0.019, which is too small to be resolved here.", "The remaining notes are on the crystal's structure and ground state.", "Its volume ends 7% smaller than in the measured structure from which it began. The calculation leaves out thermal and zero-point expansion."]}, "run_times": {"this_property": ["r²SCAN single point, 2 runs (78 atoms): 9 s (12 k-points) and 82 s (48 k-points) on 16 vCPUs.", "r²SCAN single point with band energies, 3 runs (78 atoms, 12 k-points): from 32 s (bands at 49 k-points) to 47 s (bands at 20 k-points) on 16 vCPUs, summing to 1.9 min.", "r²SCAN+SOC single point with band energies (78 atoms, 12 k-points, with a search for the band edges over many further k-points): 7.7 min on 16 vCPUs (Intel Xeon).", "Together these used 3.0 vCPU-hours."]}}